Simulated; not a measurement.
{"formula": "Tl2Te3", "space_group": "Cc", "property": "the gap and the moments in HISS, a hybrid with two range separations", "method": {"name": "a middle-range hybrid, starting from the crystal as relaxed in r²SCAN+rVV10", "program": "dft", "run_in": "HISS", "in_general": "HISS has exact exchange only at middle range (Lucero et al., 2012). Spin–orbit coupling and zero-point motion are left out. Allowing for those, in our tests it usually beat HSE06 in main-group semiconductors above 1.5 eV (tetrahedral ones mostly within 0.3), copper and silver halides, and wide-gap ionic crystals, though there it stays too narrow. Narrower gaps were too wide, and transition-metal oxides' by up to 3 eV. The DFT code gives the levels and the moments, and our own scripts find the band edges among them.", "caveats": ["Spin–orbit coupling, which is left out, may narrow or close this gap. In our tests on 202 insulators with thallium, pooled over methods from PBE and r²SCAN to hybrids and G₀W₀, it took 0.15 eV off the gap in the median, and up to 1.0.", "The authors of HISS fitted its three parameters partly to the band gaps of a small set of solids, and this crystal may have been among them."]}, "notes": ["The DFT code calculated the crystal as relaxed in r²SCAN+rVV10, with no atom moved, in HISS, which has exact exchange only at middle range, on PBE: at most 36%, where two electrons are 0.8 Å apart, and none where they meet or are far apart."], "structure": {"cell": {"a": 12.005, "b": 6.732, "c": 10.298, "beta": 123}, "sites": [["Tl", "4a", 0, 0.0127, 0], ["Tl", "4a", 0.0747, 0.4112, 0.7403], ["Te", "4a", 0.266, 0.2326, 0.5206], ["Te", "4a", 0.2852, 0.3537, 0.1375], ["Te", "4a", 0.3308, 0.0511, 0.8013]], "relaxed_in": "r²SCAN+rVV10", "starting_structure": "a calculated one from the Materials Project"}, "values": {"band_gap_by_HISS_in_eV": 0.84, "excess_of_the_least_direct_gap_over_the_band_gap_by_HISS_in_eV": 0.48}, "notes_on_the_results": {"notes": ["Band gap (HISS): 0.84 eV, indirect, from a point near k = (0.42, 0, −0.56) to a point near k = (0, 0.44, 0). The least direct gap is 1.33 eV, at a point near k = (0.15, 0.54, −0.01). Spin–orbit coupling, which is left out, may narrow or close this gap. In our tests on 202 insulators with thallium, pooled over methods from PBE and r²SCAN to hybrids and G₀W₀, it took 0.15 eV off the gap in the median, and up to 1.0. r²SCAN+rVV10's own gap is 0.51 eV, and its least direct gap is 0.86 eV. Here k is in the reciprocal axes of the conventional cell."]}, "run_times": {"this_calculation": ["HISS single point with band energies (10 atoms, 48 k-points, bands at 12 k-points): 8.8 min on 16 vCPUs (Intel Xeon)."]}}